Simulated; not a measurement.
{"material": "amorphous SiO₂/largely crystalline HfO₂ with an oxide layer of Po, at 3.6×10¹⁴ cations/cm²", "family": "thinner and thicker dipole layers between amorphous silica and largely crystalline hafnia", "design": {"dopant": "Po", "codopant": null, "share": 50, "cations": 4}, "added_cations_1e14_per_cm2": {"Po": 3.63}, "method": "Learned potentials made this structure. NEP89 quenched the two films, and PET-MAD relaxed them, and then, with every mass set to 25 u, melted the middle of the stack at 5000 K, held it at 3200 K for 4.5 ps, cooled it to 1400 K in 9 ps and then to 100 K, and relaxed it. r²SCAN at 500 eV (PAW, Γ point, dipole correction) then relaxed it for up to 12 steps, towards 0.12 eV/Å. Atoms tagged 0 stayed where the potentials put them, and those tagged 2 moved as one body. The undoped stacks' and crystalline oxides' values were calculated beforehand in the DFT code, with the same PAW files. A threshold shift is the vacuum step of a blank, which is the same stack with a layer of HfO₂, less this stack's. The blank's layer has as many cations as this one. What HSE06 adds to the blank is taken from a blank with eight. No cell was tested for whether bonds still join the silica to the hafnia.", "check_against_measurements": "At this dose the method failed its check. With La, Al and Y, mean shifts from the blank were 0.165 V off, where predicting no shift gives 0.166, though the three came out in the measured order. From the stack with no layer, which wasn't the check's zero, they were 0.05 V off. The measured values were interpolated or scaled from other doses, and the other elements and quantities are unchecked at this one. No measured shift was compared for Po.", "limits": "There is no silicon channel, gate metal or fixed charge, and the layer was put at the interface by hand. The potentials have no explicit long-range electrostatics. PET-MAD's energies favour large dipoles more than r²SCAN's do, so it probably exaggerates differences between layers. The slab's free faces can set its gap. The melt's height is fixed by an assumed volume for each oxide, which the added thickness mostly repeats.", "note": "This is one small glass. Its step scatters from glass to glass by 0.6 to 1.2 V, depending on the layer, so only the mean of many is a prediction. A state's shares are as the DFT code divides it among the atoms, and another division would give other shares.", "zero_of_the_shifts": "The blank only adds HfO₂ to HfO₂, which should shift nothing, yet its vacuum step lies 0.21 ± 0.05 V from that of the stack with no layer, for an unknown cause. So the zero of these shifts is unsure by about that much, and those from the blank were mostly more negative than the measured ones.", "threshold_shift_of_all_cells_V": {"mean": -0.795, "standard_error": 0.072, "cells": 125, "mean_from_the_stack_with_no_layer": -0.567}, "r2SCAN": {"vacuum_step_hafnia_less_silica_eV": 1.932, "slab_gap_eV": 0.495, "highest_filled_state_shares": {"O": 0.96, "Si": 0.0, "Hf": 0.04, "Po": 0.0}, "lowest_empty_state_shares": {"O": 0.46, "Si": 0.04, "Hf": 0.0, "Po": 0.5}, "threshold_shift_V": -2.595, "largest_force_left_eV_per_angstrom": 0.075, "dopants": {"Po": {"effective_coordination_number": 3.33, "oxygen_bond_angstrom": 2.048, "share_of_its_oxygens_on_Si": 0.64, "share_of_its_oxygens_on_Hf": 0.57}}, "Si_O_Si_bridges": 40, "oxygens_on_one_Si": 16, "O_O_bonds": 0}, "structure_from_the_learned_potentials": {"cell_angstrom": [10.5, 10.5, 28.0], "elements": "O Si Si O Si Si O O O O O O O O Si Si O Si O O Si O Si O O O O O O O O O Si Si Si Si O Si O O O O O O O O O Si Si Si O O Si O Si Si Si O O Si O Si O O O O O O O O Si O O O O Hf O Hf Hf O O Hf O O Hf O O O O O O O O O Hf O O O O Hf Hf O Hf Hf Hf O O Hf O Hf O O Hf Hf Hf O Hf O Hf Hf O Hf O O O O O O O O O O O O Hf O O Hf O O Hf Hf O O O Po Po O O O Po O O O O Po", "tags": "001111010100100111101010100001111000001110011111100001000101111000001001212112212111211222221112121212211222212222211212111111122121111222211212111111111111", "positions_angstrom": [[3.792, 8.636, 7.643], [7.759, 6.128, 5.91], [9.553, 1.36, 9.506], [5.636, 9.368, 12.196], [10.477, 8.862, 8.926], [2.209, 9.558, 11.034], [2.529, 9.743, 5.714], [4.188, 5.238, 9.873], [0.84, 8.974, 7.517], [9.642, 7.47, 8.885], [9.82, 1.981, 8.046], [0.315, 0.647, 6.026], [1.046, 8.809, 10.176], [5.934, 2.507, 5.62], [5.158, 8.145, 8.384], [7.068, 9.774, 11.456], [6.902, 2.882, 12.375], [3.141, 1.298, 9.037], [7.905, 0.199, 12.444], [5.305, 6.587, 8.002], [1.871, 0.82, 13.526], [7.894, 6.068, 7.521], [5.204, 5.266, 11.156], [7.062, 10.428, 5.574], [5.915, 2.543, 10.018], [6.581, 5.103, 5.462], [7.075, 1.338, 7.772], [5.059, 8.904, 5.336], [7.426, 7.683, 5.501], [5.09, 8.381, 9.923], [3.178, 8.404, 11.659], [6.624, 0.06, 10.061], [7.168, 3.217, 10.789], [0.003, 4.905, 6.049], [1.467, 10.311, 6.799], [2.9, 5.617, 5.843], [6.392, 8.9, 7.642], [5.436, 4.038, 5.927], [0.823, 4.414, 11.766], [5.214, 6.722, 11.885], [8.377, 2.284, 10.197], [0.161, 3.307, 5.896], [8.515, 2.015, 5.723], [4.545, 4.369, 12.323], [1.599, 10.292, 12.315], [0.346, 1.866, 10.369], [2.788, 2.754, 9.643], [4.774, 4.224, 17.638], [6.086, 1.239, 9.053], [7.073, 1.446, 6.153], [10.377, 5.223, 7.648], [4.625, 1.343, 8.351], [3.629, 8.592, 6.007], [6.721, 4.808, 10.725], [6.535, 8.962, 6.003], [9.963, 1.967, 6.426], [4.356, 5.309, 8.267], [1.734, 2.321, 12.949], [9.2, 5.596, 5.328], [0.528, 3.419, 13.068], [3.094, 0.121, 10.182], [4.764, 8.215, 11.478], [9.573, 10.23, 9.301], [1.372, 5.433, 5.375], [4.016, 4.548, 5.256], [2.956, 5.472, 7.468], [5.168, 4.098, 7.542], [2.117, 0.875, 7.872], [0.779, 0.428, 14.652], [3.246, 7.139, 5.435], [9.157, 5.873, 8.501], [7.865, 8.363, 11.224], [4.24, 7.366, 22.744], [4.197, 0.04, 17.249], [0.743, 10.18, 22.699], [2.523, 9.861, 18.561], [4.205, 8.87, 19.123], [0.742, 3.56, 21.209], [4.243, 8.812, 21.222], [1.624, 9.562, 16.683], [5.994, 4.975, 20.728], [1.914, 3.651, 17.696], [0.749, 4.282, 14.39], [9.05, 6.196, 13.717], [4.242, 3.56, 21.211], [5.833, 5.367, 17.97], [1.772, 1.18, 18.419], [5.994, 10.225, 20.738], [0.741, 4.926, 22.684], [7.74, 10.18, 22.699], [7.744, 4.927, 22.684], [2.492, 4.974, 20.728], [8.148, 3.41, 18.757], [9.581, 0.087, 17.473], [8.348, 1.776, 17.518], [7.74, 2.122, 22.74], [7.768, 9.06, 19.127], [7.74, 7.367, 22.743], [10.365, 2.744, 17.111], [5.991, 6.222, 22.314], [7.074, 6.345, 16.859], [4.24, 2.12, 22.742], [0.742, 8.814, 21.224], [8.009, 1.722, 13.687], [4.413, 1.508, 15.979], [2.493, 2.445, 20.927], [9.492, 7.699, 20.933], [7.742, 8.813, 21.223], [9.491, 10.226, 20.743], [5.955, 9.574, 18.337], [5.991, 7.699, 20.931], [2.491, 10.226, 20.74], [9.491, 6.221, 22.314], [9.49, 0.978, 22.323], [2.492, 6.222, 22.314], [0.796, 8.761, 19.063], [9.542, 4.791, 18.434], [0.742, 2.122, 22.739], [9.48, 8.585, 18.257], [5.991, 0.975, 22.321], [8.662, 6.647, 18.364], [0.593, 8.738, 15.112], [3.553, 4.87, 16.62], [0.757, 5.266, 17.123], [0.689, 3.839, 19.197], [6.496, 8.208, 16.979], [2.512, 2.232, 16.268], [9.491, 2.447, 20.929], [4.246, 10.178, 22.696], [5.87, 5.796, 15.174], [4.243, 4.926, 22.685], [1.371, 7.03, 14.744], [9.77, 7.873, 16.275], [8.324, 1.792, 15.573], [0.778, 1.036, 16.699], [9.493, 4.974, 20.727], [5.99, 2.446, 20.928], [7.74, 3.561, 21.21], [2.492, 7.7, 20.932], [3.748, 3.69, 18.771], [10.332, 5.747, 15.373], [2.492, 0.977, 22.322], [5.912, 1.455, 14.309], [0.742, 7.366, 22.743], [5.414, 2.976, 16.857], [4.707, 2.21, 12.81], [0.896, 3.794, 9.832], [9.601, 2.7, 13.028], [4.125, 3.274, 14.484], [3.419, 0.75, 14.057], [4.03, 5.341, 14.617], [6.716, 0.776, 17.745], [8.668, 5.108, 16.369], [9.245, 4.975, 9.826], [9.996, 8.834, 13.372], [9.493, 7.356, 12.157]]}, "structure_after_r2SCAN": {"cell_angstrom": [10.5, 10.5, 28.0], "elements": "O Si Si O Si Si O O O O O O O O Si Si O Si O O Si O Si O O O O O O O O O Si Si Si Si O Si O O O O O O O O O Si Si Si O O Si O Si Si Si O O Si O Si O O O O O O O O Si O O O O Hf O Hf Hf O O Hf O O Hf O O O O O O O O O Hf O O O O Hf Hf O Hf Hf Hf O O Hf O Hf O O Hf Hf Hf O Hf O Hf Hf O Hf O O O O O O O O O O O O Hf O O Hf O O Hf Hf O O O Po Po O O O Po O O O O Po", "tags": "001111010100100111101010100001111000001110011111100001000101111000001001212112212111211222221112121212211222212222211212111111122121111222211212111111111111", "positions_angstrom": [[3.792, 8.636, 7.643], [7.759, 6.128, 5.91], [9.514, 1.347, 9.504], [5.623, 9.338, 12.177], [10.472, 8.86, 8.929], [2.206, 9.56, 11.04], [2.529, 9.743, 5.714], [4.168, 5.216, 9.864], [0.84, 8.974, 7.517], [9.646, 7.467, 8.867], [9.82, 1.981, 8.046], [0.315, 0.647, 6.026], [1.047, 8.828, 10.161], [5.934, 2.507, 5.62], [5.158, 8.145, 8.384], [7.067, 9.703, 11.442], [6.878, 2.843, 12.408], [3.142, 1.298, 9.042], [7.916, 0.167, 12.377], [5.305, 6.587, 8.002], [1.86, 0.726, 13.602], [7.894, 6.068, 7.521], [5.146, 5.202, 11.195], [7.062, 10.428, 5.574], [5.878, 2.46, 10.065], [6.581, 5.103, 5.462], [7.075, 1.338, 7.772], [5.059, 8.904, 5.336], [7.426, 7.683, 5.501], [5.078, 8.352, 9.92], [3.163, 8.385, 11.632], [6.633, -0.008, 10.025], [7.113, 3.169, 10.835], [0.003, 4.905, 6.049], [1.467, 10.311, 6.799], [2.9, 5.617, 5.843], [6.392, 8.9, 7.642], [5.436, 4.038, 5.927], [0.866, 4.317, 11.796], [5.168, 6.679, 11.887], [8.338, 2.281, 10.17], [0.161, 3.307, 5.896], [8.515, 2.015, 5.723], [4.482, 4.289, 12.33], [1.59, 10.272, 12.32], [0.306, 1.841, 10.371], [2.742, 2.749, 9.63], [4.788, 4.03, 17.764], [6.084, 1.197, 9.063], [7.073, 1.446, 6.153], [10.377, 5.223, 7.648], [4.625, 1.343, 8.351], [3.629, 8.592, 6.007], [6.663, 4.75, 10.728], [6.535, 8.962, 6.003], [9.963, 1.967, 6.426], [4.356, 5.309, 8.267], [1.733, 2.241, 13.036], [9.2, 5.596, 5.328], [0.536, 3.355, 13.134], [3.094, 0.126, 10.186], [4.75, 8.174, 11.479], [9.55, 10.219, 9.273], [1.372, 5.433, 5.375], [4.016, 4.548, 5.256], [2.956, 5.472, 7.468], [5.168, 4.098, 7.542], [2.117, 0.875, 7.872], [0.776, 0.302, 14.704], [3.246, 7.139, 5.435], [9.157, 5.873, 8.501], [7.844, 8.283, 11.247], [4.12, 6.952, 22.754], [4.068, -0.138, 17.352], [0.622, 9.767, 22.709], [2.416, 9.568, 18.635], [4.082, 8.526, 19.094], [0.622, 3.147, 21.219], [4.122, 8.398, 21.232], [1.547, 9.362, 16.715], [5.874, 4.562, 20.738], [1.916, 3.466, 17.855], [0.763, 4.254, 14.416], [8.981, 6.124, 13.741], [4.121, 3.146, 21.222], [5.835, 5.185, 18.055], [1.678, 0.925, 18.5], [5.874, 9.812, 20.748], [0.621, 4.512, 22.694], [7.619, 9.766, 22.709], [7.624, 4.513, 22.694], [2.372, 4.561, 20.738], [8.024, 3.067, 18.735], [9.519, -0.17, 17.494], [8.241, 1.458, 17.492], [7.619, 1.708, 22.75], [7.632, 8.77, 19.133], [7.619, 6.953, 22.753], [10.236, 2.516, 17.123], [5.871, 5.808, 22.324], [7.036, 6.163, 16.912], [4.12, 1.706, 22.752], [0.622, 8.4, 21.235], [7.993, 1.644, 13.686], [4.402, 1.311, 16.109], [2.372, 2.032, 20.937], [9.372, 7.286, 20.943], [7.621, 8.4, 21.233], [9.37, 9.812, 20.753], [5.829, 9.32, 18.396], [5.871, 7.285, 20.942], [2.371, 9.813, 20.75], [9.371, 5.807, 22.324], [9.37, 0.565, 22.334], [2.371, 5.808, 22.324], [0.714, 8.426, 19.068], [9.428, 4.442, 18.49], [0.621, 1.709, 22.749], [9.375, 8.341, 18.339], [5.871, 0.561, 22.331], [8.606, 6.37, 18.367], [0.481, 8.614, 15.204], [3.543, 4.738, 16.779], [0.703, 5.024, 17.192], [0.555, 3.492, 19.211], [6.345, 7.983, 16.993], [2.512, 2.081, 16.398], [9.37, 2.033, 20.939], [4.125, 9.764, 22.706], [5.8, 5.631, 15.203], [4.122, 4.512, 22.695], [1.288, 6.948, 14.78], [9.669, 7.654, 16.314], [8.337, 1.497, 15.535], [0.741, 0.867, 16.796], [9.372, 4.561, 20.737], [5.87, 2.033, 20.938], [7.62, 3.148, 21.22], [2.372, 7.287, 20.942], [3.764, 3.417, 18.849], [10.27, 5.618, 15.519], [2.371, 0.563, 22.332], [5.923, 1.386, 14.325], [0.621, 6.953, 22.753], [5.4, 2.819, 16.905], [4.662, 2.157, 12.935], [0.866, 3.741, 9.893], [9.6, 2.657, 13.041], [4.085, 3.184, 14.57], [3.412, 0.641, 14.113], [3.942, 5.214, 14.82], [6.569, 0.477, 17.555], [8.592, 4.881, 16.333], [9.254, 4.967, 9.816], [9.926, 8.791, 13.4], [9.451, 7.292, 12.248]]}, "run_times": ["melt and quench of 2 cells with the learned potential PET-MAD, 64 runs (156 atoms): 1,996 to 5,693 s each on 4 vCPUs (AMD EPYC, Intel Xeon).", "r²SCAN relaxation, 128 runs (156 atoms): 351 to 2,498 s each on 16 vCPUs (AMD EPYC, Intel Xeon).", "HSE06 single point, 4 runs (156 atoms): 860 to 1,402 s each on 16 vCPUs (AMD EPYC, Intel Xeon)."]}